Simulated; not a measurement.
{"formula": "MnSnO3", "space_group": "R3c", "property": "surface energy and band edges", "of": {"face": "(1 0 -1 1)", "terminations": ["O, with Mn at 0.41 Å beneath it as cut", "Sn, with O at 0.53 Å and O at 0.95 Å beneath it as cut"]}, "method": {"name": "r²SCAN+U (U = 1.7 eV on Mn) on a slab, with HSE06 for the band edges that are marked so", "program": "dft"}, "notes": ["The cut breaks 11.3 Mn–O (2.11 to 2.35 Å) and 11.3 Sn–O (2.04 to 2.11 Å) bonds per nm², for the two new faces together.", "The slab's two sides differ, so its energy and stress are their means, and any pair of numbers is in the order of the terminations.", "With a U, the d or f electrons at a face may have several states, and no other was sought.", "The slab is bare and stoichiometric. A learned potential (PET-OMat) chose its cut and starting positions, from which r²SCAN+U relaxed it, with its middle held.", "The values leave out spin–orbit coupling.", "The remaining notes are on the crystal's structure and ground state.", "In our tests on oxides of divalent Mn or Ni, the gap in r²SCAN with a U was mostly too narrow, by up to 1.8 eV.", "r²SCAN+U can choose the wrong magnetic order, or give one to a crystal that really has none."], "caution": "Some of these results are doubtful; see the notes after them.", "values": {"mean_surface_energy_J_per_m2": null, "ionisation_energy_eV": null, "electron_affinity_eV": null}, "structure": {"cell": {"a": 5.393, "c": 14.071}, "sites": [["Mn", "6a", 0, 0, 0], ["Sn", "6a", 0, 0, 0.2186], ["O", "18b", 0.0497, 0.3544, 0.2885]], "relaxed_in": "r²SCAN+U (U = 1.7 eV on Mn)", "starting_structure": "a calculated one from the Materials Cloud three-dimensional crystals database, as copied in the data set Massive Atomic Diversity", "slab": {"atoms": 50, "thickness_A": 22.2, "surface_cell": {"a": 5.39, "b": 5.63, "gamma": 118.6}}}, "ground_state": {"method": "r²SCAN+U", "program": "dft", "energy_above_hull_meV_per_atom": 14, "magnetic_order": "antiferromagnetic"}, "notes_on_the_results": {"notes": ["The slab, or the cell that it's set against, may not have kept the crystal's state of spins and orbitals, since the slab has under a quarter of that cell's gap. So its figures are unreliable, and none is given as a value.", "The remaining notes are on the crystal's structure and ground state.", "Another structure of this formula, a measured one (COD 1004021) in space group R-3, lies 12 meV per atom below the crystal."], "on_the_method": {"known_error": "None applies, since it gives no value."}}, "run_times": {"this_property": ["The learned potential PET-OMat, first guess at the structure, which DFT may not use (10 atoms): 12 s on 4 vCPUs (AMD EPYC).", "The learned potential PET-OMat, screening and relaxations of candidate slabs, 4 runs (at most 96 atoms): from 69 s (1 face) to 3.9 min (13 faces) on 16 vCPUs, summing to 8.5 min.", "r²SCAN+U single point, 28 runs (spin-polarised): from 19 s (20 atoms, 72 k-points) to 21 min (100 atoms, 60 k-points, cell with vacuum) on 16 vCPUs (AMD EPYC), summing to 1.7 h.", "r²SCAN+U single point, 6 runs (10 atoms, spin-polarised): from 25 s (96 k-points) to 62 s (288 k-points) on 4 vCPUs, summing to 3.8 min.", "r²SCAN+U relaxation in a fixed cell, 11 runs (spin-polarised, cell with vacuum): from 30 s (50 atoms, 6 k-points, 7 steps) to 14 min (100 atoms, 28 k-points, 7 steps) on 16 vCPUs (AMD EPYC), summing to 37 min.", "r²SCAN+U single point with band energies, 2 runs (spin-polarised, cell with vacuum): 4.3 min (80 atoms, 15 k-points, bands at 22 k-points) and 8.9 min (50 atoms, 121 k-points, bands at 38 k-points) on 16 vCPUs (AMD EPYC).", "r²SCAN+U single point with band energies (10 atoms, 4×4×4 k-mesh, bands at 1 k-point, spin-polarised): 11 s on 4 vCPUs (Intel Xeon).", "HSE06 single point with band energies (10 atoms, 4×4×4 k-mesh, bands at 1 k-point, spin-polarised): 26 s on 16 vCPUs (AMD EPYC).", "HSE06 single point, 4 runs (spin-polarised, cell with vacuum): from 2.6 min (30 atoms, 16 k-points) to 13 min (60 atoms, 12 k-points) on 16 vCPUs (AMD EPYC), summing to 22 min.", "Together these used 49 vCPU-hours.", "These runs were for 5 cuts of its faces together."]}}